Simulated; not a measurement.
{"formula": "Hf3IrCu2Al3", "space_group": "P-62m", "property": "electric field gradients and quadrupole couplings", "method": {"name": "r²SCAN", "program": "dft", "known_error": "These runs use's own PAW data, which differ from the ground state's."}, "notes": ["The gradients are for atoms at rest. Vzz is the tensor's principal value of largest size. A coupling is the size of eQVzz/h, for the isotope's tabulated quadrupole moment Q (Stone, IAEA, INDC(NDS)-0833, 2021).", "Spin–orbit coupling is left out, which can move the gradients at and beside Hf and Ir. In our tests it moved some heavy elements' by next to nothing, and Bi's in Bi₂Se₃ by over half."], "caution": "Some of these results are doubtful; see the notes after them.", "structure": {"cell": {"a": 6.482, "c": 4.067}, "sites": [["Hf", "3f", 0.4205, 0, 0], ["Ir", "1a", 0, 0, 0], ["Cu", "2d", "1/3", "2/3", 0.5], ["Al", "3g", 0.7529, 0, 0.5]], "relaxed_in": "r²SCAN", "starting_structure": "a calculated one from the Open Quantum Materials Database"}, "values": {"sites": {"Hf": {"Vzz_1e21_V_per_m2": -13.2, "asymmetry": 0.21, "isotope": "177Hf", "quadrupole_coupling_size_MHz": 1073, "highest_NQR_line_MHz": 229}, "Ir": {"Vzz_1e21_V_per_m2": -14.1, "asymmetry": 0.0, "Vzz_axis": "along c", "isotope": "191Ir", "quadrupole_coupling_size_MHz": 279, "highest_NQR_line_MHz": 139}, "Cu": {"Vzz_1e21_V_per_m2": -3.18, "asymmetry": 0.0, "isotope": "63Cu", "quadrupole_coupling_size_MHz": 16.9, "highest_NQR_line_MHz": 8.46}, "Al": {"Vzz_1e21_V_per_m2": -1.25, "asymmetry": 0.57, "isotope": "27Al", "quadrupole_coupling_size_MHz": 4.43, "highest_NQR_line_MHz": 1.26}}}, "ground_state": {"method": "r²SCAN", "program": "dft", "energy_above_hull_meV_per_atom": 0, "magnetic_order": "none"}, "notes_on_the_results": {"notes": ["By Löwdin's projections in the DFT code, Ir's d orbitals hold 8.08 electrons, and dxy + dx²−y² − (dxz + dyz)/2 − dz² is −0.05, with z along the axis of Vzz. These counts move charge from anions to cations, so they compare only between sites with like neighbours, and to about 0.03 electron. A positive imbalance makes Vzz more positive, but uneven p orbitals, which aren't counted, often outweigh it.", "The gradient at Ir is less sure than the known error says.", "At Hf, Cu and Al, a coarser mesh of k-points may change the gradient by up to a quarter, or by 0.04 × 10²¹ V/m² where it is small."]}, "run_times": {"this_property": ["r²SCAN single point with electric field gradients (9 atoms, 3,380 k-points): 76 s on 4 vCPUs (Intel Xeon).", "r²SCAN single point with electric field gradients on a coarser k-mesh as a check (9 atoms, 1,600 k-points): 83 s on 4 vCPUs (Intel Xeon).", "r²SCAN single point (9 atoms, 768 k-points): 39 s on 4 vCPUs (AMD EPYC).", "Together these used 13 vCPU-minutes."]}}